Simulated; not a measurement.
{"formula": "Tl3AsO4", "space_group": "P6_3", "property": "electric field gradients and quadrupole couplings", "method": {"name": "r²SCAN", "program": "dft", "known_error": "In our tests on 74 crystals, 83 quadrupole couplings of various elements lay typically 10% from the measured ones, and within 25% four times in five, though small ones can be far off."}, "notes": ["The gradients are for atoms at rest. Vzz is the tensor's principal value of largest size. A coupling is the size of eQVzz/h, for the isotope's tabulated quadrupole moment Q (Stone, IAEA, INDC(NDS)-0833, 2021). A site's number counts its element's sites in the structure's order.", "Spin–orbit coupling is left out, which can move the gradients at and beside Tl. In our tests it moved some heavy elements' by next to nothing, and Bi's in Bi₂Se₃ by over half.", "We haven't compared a gradient at Tl with measurement, so the known error doesn't cover it.", "The remaining notes are on the crystal's structure and ground state.", "The gap in r²SCAN is typically 20 to 30% too narrow, by our tests."], "structure": {"cell": {"a": 8.737, "c": 5.206}, "sites": [["Tl", "6c", 0.089, 0.3623, 0], ["As", "2b", "1/3", "2/3", 0.4849], ["O", "2b", "1/3", "2/3", 0.1552], ["O", "6c", 0.1249, 0.5253, 0.5853]], "relaxed_in": "r²SCAN", "starting_structure": "a calculated one from the Materials Project"}, "values": {"sites": {"Tl": {"Vzz_1e21_V_per_m2": -15.4, "asymmetry": 0.09}, "As": {"Vzz_1e21_V_per_m2": 2.52, "asymmetry": 0.0, "Vzz_axis": "along c (towards a neighbouring O)", "isotope": "75As", "quadrupole_coupling_size_MHz": 18.9, "highest_NQR_line_MHz": 9.46}, "O1": {"Vzz_1e21_V_per_m2": 10.6, "asymmetry": 0.0, "isotope": "17O", "quadrupole_coupling_size_MHz": 6.58, "highest_NQR_line_MHz": 1.98}, "O2": {"Vzz_1e21_V_per_m2": 11.8, "asymmetry": 0.27, "isotope": "17O", "quadrupole_coupling_size_MHz": 7.28, "highest_NQR_line_MHz": 2.15}}}, "ground_state": {"method": "r²SCAN", "program": "dft", "energy_above_hull_meV_per_atom": 0, "magnetic_order": "none"}, "notes_on_the_results": {"notes": ["By Löwdin's projections, As's p orbital along the axis of Vzz holds 0.68 electrons, and the two across it 0.68 each on average. These counts move charge from anions to cations, so they compare only between sites with like neighbours, and to about 0.03 electron. In our tests an imbalance of under 0.2 electron followed the gradient poorly."]}, "run_times": {"this_property": ["r²SCAN single point with electric field gradients (16 atoms, 175 k-points): 28 s on 4 vCPUs (AMD EPYC).", "r²SCAN single point (16 atoms, 175 k-points): 31 s on 4 vCPUs (AMD EPYC).", "Together these used 3.9 vCPU-minutes."]}}